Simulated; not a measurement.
{"formula": "Pd2RhTe2", "space_group": "Ibam", "property": "orbital make-up of the electronic states", "method": {"name": "r²SCAN, with Löwdin's projections of the states", "program": "our DFT code", "known_error": "In our tests on 61 crystals, our DFT code and VASP agreed within 0.05 eV on a centre and 1 point on a share nine times in ten, but another choice of orbitals often changes a share by 10 to 60% of itself, and typically moves a centre by 0.1 eV, or by 0.3 for an early metal's d and 0.7 for a metal's p."}, "notes": ["Our DFT code projects the states on free atoms' orbitals, made orthogonal by Löwdin's method, and our own script averages over energy, so counts and shares are approximate.", "A shell's centre is the mean energy of the middle 80% of its filled states, over all its element's atoms, and its marks are the means around their 10% and 90% points. Its count includes its share of the bonds, so a formally empty shell has one too.", "Energies are from the Fermi level, and states are counted down to −12 eV, or −17 for Te 5s and Te 5p. A shell may have gaps between its marks, so its centre is a mean and needn't be a level. Weight in a distant band can pull a mark far out, and the centre too.", "Densities of states are of both spins, and are converged to about 5%, except beside narrow peaks and in dips. Those at the Fermi level are averaged over about 0.1 eV, so beside a steep edge they take in its tail.", "The rest of the states lies in shells that aren't named, such as most elements' outer s, or in no orbital, as between the atoms. Most metals' empty p shells aren't projected on, so their neighbours' counts and shares take in part of that weight.", "These states are calculated without spin–orbit coupling, which would split Te 5p."], "values": {"filled_shells": {"Pd 4d": {"electrons_per_atom": 9.3, "centre_eV": -2.95, "lower_mark_eV": -5.0, "upper_mark_eV": -1.4}, "Rh 4d": {"electrons_per_atom": 8.3, "centre_eV": -2.98, "lower_mark_eV": -5.5, "upper_mark_eV": -1.2}, "Te 5s": {"electrons_per_atom": 1.8, "centre_eV": -12.4, "lower_mark_eV": -13.3, "upper_mark_eV": -6.2}, "Te 5p": {"electrons_per_atom": 4.0, "centre_eV": -4.55, "lower_mark_eV": -6.4, "upper_mark_eV": -1.1}}, "states_at_the_fermi_level_per_eV_per_atom": 0.33, "mean_states_per_eV_per_atom_in_ranges_from_the_fermi_level": {"−1.5 to 0 eV": 0.63, "−0.3 to 0 eV": 0.38, "0 to 0.3 eV": 0.37, "0 to 1.5 eV": 0.52}, "shares_at_the_fermi_level_percent": {"Te 5p": 37, "Pd 4d": 31, "Rh 4d": 22, "Te 5s": 3, "the rest": 7}, "states_at_the_fermi_level_per_eV_per_atom_of_its_element": {"Pd 4d": 0.26, "Rh 4d": 0.37, "Te 5s": 0.021, "Te 5p": 0.3}}, "structure": {"cell": {"a": 6.431, "b": 10.956, "c": 5.534}, "sites": [["Pd", "8j", 0.138, 0.391, 0], ["Rh", "4a", 0, 0, 0.25], ["Te", "8j", 0.2338, 0.145, 0]], "relaxed_in": "r²SCAN", "starting_structure": "a calculated one from the Open Quantum Materials Database"}, "ground_state": {"method": "r²SCAN", "program": "our DFT code", "energy_above_hull_meV_per_atom": 0, "magnetic_order": "none"}, "notes_on_the_results": {"notes": ["Within 1.5 eV of the Fermi level the density of states, per eV and atom and averaged over about 0.1 eV, is highest (1.10) at the lower end of that range. Within 1.5 eV of the Fermi level it is lowest (0.33) at the Fermi level."]}, "run_times": {"this_property": ["Our DFT code, r²SCAN single point with density of states (10 atoms, 7×7×7 k-mesh, 13×13×13 k-mesh for the density of states): 32 s on 16 vCPUs (AMD EPYC)."]}}